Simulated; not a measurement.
{"formula": "NaMoTeO6", "space_group": "P-31c", "property": "relaxed structure and formation energy", "method": {"name": "r²SCAN", "program": "dft", "known_error": "On oxides and halides in our tests, it missed measured formation enthalpies by 0.07 eV per atom and volumes by 1% on average. Its competing phases and elements may have used any of our builds. Put on one zero, their energies agreed within 0.13 meV per atom in nine of ten, but about one magnetic run in fifty ended in another state."}, "notes": ["A learned potential took the relaxation's first steps, and DFT finished it. No distortion of lower symmetry was looked for, except any that an order of spins or orbitals brings, so the crystal may be unstable against one.", "The values with spin–orbit coupling rest on a further run, with no atom moved and the spins started along c. All the others leave it out.", "The hull is built from a list of measured and predicted phases of these elements, in the same method. Most of those were relaxed by a learned potential and then loosely by DFT, which in a few left the potential's cell as it was.", "In our tests the cohesive energies of 22 transition metals missed by 0.4 eV per atom on average, and a compound carries its elements' errors in proportion.", "The formation energy is relative to bcc Na, bcc Mo, trigonal Te and O₂ molecules.", "Our list of phases has no other structure of this formula, so none was compared.", "Its gap is called direct or indirect in the zone of the magnetic cell, which is twice as large as the crystal's primitive cell and folds its bands.", "r²SCAN can choose the wrong magnetic order, or give one to a crystal that really has none."], "caution": "Some of these results are doubtful; see the notes after them.", "values": {"formation_energy_eV_per_atom": -1.624, "energy_above_hull_meV_per_atom": 113, "cohesive_energy_eV_per_atom": 4.51, "band_gap_eV": 0.53, "gap_is_direct": false, "least_direct_gap_eV": 0.65, "density_g_per_cm3": 4.66, "volume_Å3_per_atom": 13.57, "magnetic_order": "antiferromagnetic", "kind_of_order_is_decided_in_this_method": false, "net_moment_μB_per_formula_unit": 0.0, "formation_energy_with_spin_orbit_eV_per_atom": -1.616, "band_gap_with_spin_orbit_eV": 0.51, "dimensions_of_bonding": 3, "is_polar": false, "nearest_neighbours_Å": {"Te–O": 1.95, "Mo–O": 1.96, "Na–O": 2.52}, "neighbours": {"Na": "6 O at 2.52 Å [NaO₆ octahedron]", "Mo": "6 O at 1.96 Å [MoO₆ octahedron, angles 78 to 100°]", "Te": "6 O at 1.95 Å [TeO₆ octahedron, angles 78 to 100°]", "O": "1 Te at 1.95 Å, 1 Mo at 1.96 Å (Te–O–Mo 102°) and 1 Na at 2.52 Å"}, "shortest_distances_of_other_pairs_Å": {"Na–Mo": 3.96}, "lowest_mixture_of_other_formulas": [{"formula": "Na2Mo2O7", "space_group": "Cmce", "share_of_atoms": 0.611, "formation_energy_eV_per_atom": -2.205, "structure_is_from": "the Materials Project"}, {"formula": "Te2O5", "space_group": "P2_1", "share_of_atoms": 0.389, "formation_energy_eV_per_atom": -1.001, "structure_is_from": "the Materials Project"}], "energy_above_that_mixture_meV_per_atom": 113}, "structure": {"cell": {"a": 5.264, "c": 10.179}, "sites": [["Na", "2b", 0, 0, 0], ["Mo", "2c", "1/3", "2/3", 0.25], ["Te", "2d", "2/3", "1/3", 0.25], ["O", "12i", 0.0022, 0.3907, 0.6434]], "relaxed_in": "r²SCAN", "before_relaxation": {"source": "a calculated one from the Alexandria database", "space_group": "P-31c", "cell": {"a": 5.334, "c": 10.506}, "sites": [["Na", "2b", 0, 0, 0], ["Mo", "2c", "1/3", "2/3", 0.25], ["Te", "2d", "2/3", "1/3", 0.25], ["O", "12i", 0.0062, 0.3914, 0.645]]}}, "notes_on_the_results": {"notes": ["Through its 6 O, Na shares corners with 6 Mo and 6 Te. Through its 6 O, Mo shares edges with 3 Te, and corners with 6 Na. Through its 6 O, Te shares edges with 3 Mo, and corners with 6 Na.", "The magnetic order is undecided, since the states that were compared may fill their orbitals differently.", "In its magnetic order, a distortion shifts atoms by up to 0.02 Å, which is averaged out in the structure that is given.", "Without a U, the gap in r²SCAN of a compound with moments on an open d shell can be several times too narrow."]}, "run_times": {"relaxation_and_ground_state": ["The learned potential PET-MAD, first guess at the structure, which DFT may not use (18 atoms): 11 s on 4 vCPUs (Intel Xeon).", "r²SCAN single point, 2 runs (18 atoms): 11 s (48 k-points, spin-polarised) and 12 s (150 k-points, light settings) on 4 vCPUs (Intel Xeon).", "r²SCAN single point, 11 runs (spin-polarised): from 7 s (18 atoms, 192 k-points) to 61 s (36 atoms, 96 k-points) on 16 vCPUs, summing to 3.6 min.", "r²SCAN relaxation, 3 runs: from 13 s (18 atoms, 196 k-points, 6 steps) to 1.7 min (36 atoms, 48 k-points, spin-polarised, 7 steps) on 16 vCPUs (Intel Xeon), summing to 2.4 min.", "r²SCAN single point with band energies, 4 runs (36 atoms, spin-polarised): from 24 s (36 k-points, bands at 13 k-points) to 82 s (96 k-points, bands at 180 k-points) on 16 vCPUs, summing to 3.7 min.", "r²SCAN+SOC single point with band energies (36 atoms, 36 k-points, bands at 13 k-points): 38 s on 16 vCPUs (AMD EPYC).", "Together these used 2.8 vCPU-hours."]}}